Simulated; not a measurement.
{"formula": "Sc4ZnSnN2", "space_group": "P-6m2", "property": "relaxed structure and formation energy", "method": {"name": "r²SCAN", "program": "dft", "known_error": "On compounds other than oxides and halides in our tests, it missed measured formation enthalpies by 0.06 eV per atom and volumes by 1.6% on average. Its competing phases and elements may have used any of our builds. Put on one zero, their energies agreed within 0.13 meV per atom in nine of ten, but about one magnetic run in fifty ended in another state."}, "notes": ["A learned potential took the relaxation's first steps, and DFT finished it. No distortion of lower symmetry was looked for, except any that an order of spins or orbitals brings, so the crystal may be unstable against one.", "The values with spin–orbit coupling rest on a further run, with no atom moved. All the others leave it out.", "The hull is built from a list of measured and predicted phases of these elements, in the same method. Most of those were relaxed by a learned potential and then loosely by DFT, which in a few left the potential's cell as it was.", "In our tests the cohesive energies of 22 transition metals missed by 0.4 eV per atom on average, and a compound carries its elements' errors in proportion.", "The states at the Fermi level are averaged over about 0.1 eV.", "A label such as Sc1 counts that element's sites, in the structure's order.", "Our list of phases has no other structure of this formula, so none was compared."], "structure": {"cell": {"a": 3.261, "c": 14.204}, "sites": [["Sc", "2g", 0, 0, 0.328], ["Sc", "2h", "1/3", "2/3", 0.1574], ["Zn", "1a", 0, 0, 0], ["Sn", "1d", "1/3", "2/3", 0.5], ["N", "2i", "2/3", "1/3", 0.2475]], "relaxed_in": "r²SCAN", "before_relaxation": {"source": "a calculated one from the Open Quantum Materials Database", "space_group": "P-6m2", "cell": {"a": 3.256, "c": 14.272}, "sites": [["Sc", "2g", 0, 0, 0.3286], ["Sc", "2h", "1/3", "2/3", 0.1585], ["Zn", "1a", 0, 0, 0], ["Sn", "1d", "1/3", "2/3", 0.5], ["N", "2i", "2/3", "1/3", 0.2471]]}}, "values": {"formation_energy_eV_per_atom": -1.264, "energy_above_hull_meV_per_atom": 137, "cohesive_energy_eV_per_atom": 5.07, "band_gap_eV": 0.0, "states_at_fermi_level_per_eV_per_atom": 0.58, "unenhanced_sommerfeld_coefficient_mJ_per_K2_per_mol_of_atoms": 1.37, "density_g_per_cm3": 4.97, "volume_Å3_per_atom": 16.35, "magnetic_order": "none", "formation_energy_with_spin_orbit_eV_per_atom": -1.264, "band_gap_with_spin_orbit_eV": 0.0, "states_at_fermi_level_with_spin_orbit_per_eV_per_atom": 0.58, "dimensions_of_bonding": 3, "is_polar": false, "nearest_neighbours_Å": {"Sc–N": 2.2, "Sc–Zn": 2.92, "Sc–Sn": 3.08}, "neighbours": {"Sc1": "3 N at 2.20 Å, 9 Sc (3 at 3.07 and 6 at 3.26 Å) and 3 Sn at 3.08 Å", "Sc2": "3 N at 2.28 Å, 3 Zn at 2.92 Å and 9 Sc (3 at 3.07 and 6 at 3.26 Å)", "Zn": "6 Sc at 2.92 Å and 6 Zn at 3.26 Å [anticuboctahedron]", "Sn": "6 Sc at 3.08 Å and 6 Sn at 3.26 Å [anticuboctahedron]", "N": "6 Sc (3 at 2.20 and 3 at 2.28 Å) [NSc₆ octahedron, angles 86 to 95°]"}, "lowest_mixture_of_other_formulas": [{"formula": "ScN", "space_group": "Fm-3m", "share_of_atoms": 0.5, "formation_energy_eV_per_atom": -2.18, "structure_is_from": "the Materials Project"}, {"formula": "Sc5Sn3", "space_group": "P6_3/mcm", "share_of_atoms": 0.333, "formation_energy_eV_per_atom": -0.753, "structure_is_from": "the Materials Project"}, {"formula": "ScZn3", "space_group": "Pnma", "share_of_atoms": 0.167, "formation_energy_eV_per_atom": -0.359, "structure_is_by_analogy": true}], "energy_above_that_mixture_meV_per_atom": 137}, "notes_on_the_results": {"notes": ["Through its 3 N, each Sc shares edges with 3 Sc, and corners with 9 Sc (Sc–N–Sc 92 to 177°). That count leaves out Zn and Sn.", "The formation energy is relative to hcp Sc (ferromagnetic in r²SCAN, unlike the real metal; the moments lower that metal by about 40 meV per Sc atom), hcp Zn, grey Sn and N₂ molecules.", "Weak moments appear on a coarse mesh of k-points, but the finest leaves only a net 0.20 μB in its cell of 8 atoms, which counts as a trace."]}, "run_times": {"relaxation_and_ground_state": ["The learned potential PET-MAD, first guess at the structure, which DFT may not use (8 atoms): 21 s on 4 vCPUs (AMD EPYC).", "r²SCAN single point, 7 runs (8 atoms): from 13 s (432 k-points, light settings) to 53 s (900 k-points, spin-polarised) on 4 vCPUs (Intel Xeon), summing to 3.5 min.", "r²SCAN single point, 3 runs (16 atoms, spin-polarised, light settings): from 12 s (216 k-points) to 52 s (288 k-points) on 16 vCPUs, summing to 84 s.", "r²SCAN relaxation, 2 runs (8 atoms, spin-polarised, 5 steps): 8 s (432 k-points) and 33 s (900 k-points) on 16 vCPUs.", "r²SCAN single point with band energies (8 atoms, 432 k-points, bands at 150 k-points): 37 s on 4 vCPUs (Intel Xeon).", "r²SCAN single point with density of states (8 atoms, 162 k-points, 1,296-point k-mesh for the density of states): 21 s on 4 vCPUs (Intel Xeon).", "r²SCAN+SOC single point with density of states (8 atoms, 162 k-points, 1,296-point k-mesh for the density of states): 9 s on 16 vCPUs (AMD EPYC).", "Together these used 55 vCPU-minutes."]}}